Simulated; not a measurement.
{"formula": "Cs2AgBiBr6", "space_group": "Fm-3m", "property": "relaxed structure and ground state", "method": {"name": "r²SCAN", "program": "dft", "spin_orbit_shift_from": {"band gap": "r²SCAN+SOC", "formation energy": "r²SCAN+SOC"}, "in_general": "The crystal is relaxed with density functional theory in a plane-wave PAW code, using r²SCAN, a meta-GGA functional, with spin. DFT starts from a learned potential's guess (PET-MAD or PET-OMat) where that lies near the starting structure, and from the starting structure too where the guess goes far. A few collinear magnetic orders are tried wherever a moment survives, and the relaxation keeps the starting symmetry unless such an order lowers it. All this is at 0 K, for perfectly ordered crystals, without zero-point energy, spin–orbit coupling, a Hubbard U or long-range dispersion forces."}, "values": {"volume_Å3_per_atom": 36.5, "density_g_per_cm3": 4.83, "formation_energy_eV_per_atom": -1.31, "cohesive_energy_eV_per_atom": 2.76, "band_gap_eV": 1.67, "least_direct_gap_eV": 2.7, "formation_energy_with_spin_orbit_eV_per_atom": -1.272, "band_gap_with_spin_orbit_eV": 1.39, "magnetic_order": "none"}, "structure": {"cell": {"a": 11.344}, "sites": [["Cs", "8c", 0.25, 0.25, 0.25], ["Ag", "4a", 0, 0, 0], ["Bi", "4b", 0.5, 0.5, 0.5], ["Br", "24e", 0.2482, 0, 0]], "relaxed_in": "r²SCAN", "starting_structure": "a calculated one from the Materials Project", "before_relaxation": {"space_group": "Fm-3m", "cell": {"a": 11.488}, "sites": [["Cs", "8c", 0.25, 0.25, 0.25], ["Ag", "4a", 0, 0, 0], ["Bi", "4b", 0.5, 0.5, 0.5], ["Br", "24e", 0.2492, 0, 0]]}}, "notes_on_the_results": {"notes": ["Relaxed Cs₂AgBiBr₆: space group Fm-3m, 10 atoms in the primitive cell, 36.50 Å³ per atom, 4.83 g/cm³", "Neighbours: Cs has 12 Br at 4.01 Å [CsBr₁₂ cuboctahedron]. Ag has 6 Br at 2.82 Å [AgBr₆ octahedron]. Bi has 6 Br at 2.86 Å [BiBr₆ octahedron]. Br has 1 Ag at 2.82 Å, 1 Bi at 2.86 Å (Ag–Br–Bi 180°) and 4 Cs at 4.01 Å.", "Formation energy: −1.310 eV per atom, from bcc Cs (space group Im-3m), fcc Ag (space group Fm-3m), rhombohedral Bi (space group R-3m) and solid Br₂ (space group Cmce).", "Magnetism: no moments survive from a start with parallel spins.", "Band gap (r²SCAN): 1.67 eV, indirect, from X to L. The least direct gap is 2.70 eV, at a point near k = (0.74, 0.46, 0.3). Here k is in the reciprocal axes of the conventional cell.", "Band gap in r²SCAN, with spin–orbit coupling: 1.39 eV, against 1.67 eV without it. With it the least direct gap is 1.97 eV.", "In r²SCAN the coupling raises the formation energy by 0.038 eV per atom, to −1.272."]}, "run_times": {"this_calculation": ["r²SCAN single point, 2 runs (10 atoms): 4 s (16 k-points) and 14 s (3×3×3 k-mesh, spin-polarised) on 4 vCPUs (Intel Xeon).", "r²SCAN relaxation, 2 runs (10 atoms): 16 s (3×3×3 k-mesh, 4 steps) and 23 s (5×5×5 k-mesh, 2 steps) on 4 vCPUs (Intel Xeon).", "r²SCAN single point with band energies, 3 runs (10 atoms, 3×3×3 k-mesh): from 12 s (bands at 22 k-points) to 20 s (bands at 37 k-points) on 4 vCPUs (Intel Xeon), summing to 48 s.", "r²SCAN+SOC single point with band energies (10 atoms, 16 k-points, bands at 8 k-points): 50 s on 4 vCPUs (Intel Xeon).", "r²SCAN+SOC single point with band energies (10 atoms, 16 k-points, with a search for the band edges over many further k-points): 1.9 min on 16 vCPUs (Intel Xeon).", "Together these used 40 vCPU-minutes."]}}